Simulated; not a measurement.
{"formula": "TaPd6Sn", "space_group": "P4/mmm", "property": "Mössbauer parameters", "of": {"nucleus": "119Sn"}, "method": {"name": "r²SCAN", "program": "dft", "known_error": "In our tests its isomer shifts missed 27 measured ones by 0.12 mm/s on average, and its splittings were typically a quarter off, and too large for tin(II)."}, "notes": ["The parameters are for atoms at rest. Velocities are for the γ ray of 23.87 keV. The splitting has the sign of eQVzz, for the excited level's tabulated quadrupole moment Q of −132 mb (Stone, IAEA, INDC(NDS)-0833, 2021).", "The isomer shift is against CaSnO₃ or SnO₂, from the density at the nucleus by a straight line that is fitted to the measured shifts of 27 sites. How well it ranks similar crystals hasn't been tested.", "Spin–orbit coupling is left out, which can move the gradients at and beside Ta and Sn. In our tests it moved some heavy elements' by next to nothing, and Bi's in Bi₂Se₃ by over half."], "caution": "Some of these results are doubtful; see the notes after them.", "structure": {"cell": {"a": 3.961, "c": 7.97}, "sites": [["Ta", "1a", 0, 0, 0], ["Pd", "1c", 0.5, 0.5, 0], ["Pd", "1d", 0.5, 0.5, 0.5], ["Pd", "4i", 0, 0.5, 0.2379], ["Sn", "1b", 0, 0, 0.5]], "relaxed_in": "r²SCAN", "starting_structure": "a calculated one from the Alexandria database"}, "values": {"sites": {"Sn": {"isomer_shift_mm_per_s": 1.63, "quadrupole_splitting_mm_per_s": 0.02}}}, "ground_state": {"method": "r²SCAN", "program": "dft", "energy_above_hull_meV_per_atom": 14, "magnetic_order": "none"}, "notes_on_the_results": {"notes": ["At Sn, a coarser mesh of k-points changes the quadrupole splitting by 0.01 mm/s.", "So its gradient, in 10²¹ V/m², isn't given as a value: Vzz = −0.30 along c and η = 0.", "By Löwdin's projections, Sn's valence shell holds 1.42 s and 2.70 p electrons, of which the p orbital along the axis of Vzz holds 0.94 electrons, and the two across it 0.88 each on average. These counts move charge from anions to cations, so they compare only between sites with like neighbours, and to about 0.03 electron. In our tests an imbalance of under 0.2 electron followed the gradient poorly. In a few test crystals an s electron was worth about +3.6 mm/s of shift, and a p electron −0.4."]}, "run_times": {"this_property": ["r²SCAN single point with electric field gradients (8 atoms, 3,150 k-points): 14 s on 16 vCPUs (AMD EPYC).", "r²SCAN single point with electric field gradients (8 atoms, 1,440 k-points): 29 s on 4 vCPUs (AMD EPYC).", "r²SCAN single point (8 atoms, 810 k-points): 26 s on 4 vCPUs (AMD EPYC).", "Together these used 7.4 vCPU-minutes."]}}